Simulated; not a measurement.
{"formula": "Ca2Pd2Sn3", "space_group": "C2/m", "property": "relaxed structure and formation energy", "method": {"name": "r²SCAN", "program": "dft", "known_error": "On alloys and other crystals with few anions or none in our tests, it missed measured formation enthalpies by 0.05 eV per atom and volumes by 1.5% on average. Its competing phases and elements may have used any of our builds. Put on one zero, their energies agreed within 0.13 meV per atom in nine of ten, but about one magnetic run in fifty ended in another state."}, "notes": ["A learned potential took the relaxation's first steps, and DFT finished it. No distortion of lower symmetry was looked for, except any that an order of spins or orbitals brings, so the crystal may be unstable against one.", "The values with spin–orbit coupling rest on a further run, with no atom moved. All the others leave it out.", "The hull is built from a list of measured and predicted phases of these elements, in the same method. Most of those were relaxed by a learned potential and then loosely by DFT, which in a few left the potential's cell as it was.", "In our tests the cohesive energies of 22 transition metals missed by 0.4 eV per atom on average, and a compound carries its elements' errors in proportion.", "The states at the Fermi level are averaged over about 0.1 eV.", "A label such as Sn1 counts that element's sites, in the structure's order.", "The formation energy is relative to fcc Ca, fcc Pd (ferromagnetic in r²SCAN, unlike the real metal; the moments lower that metal by about 10 meV per Pd atom) and grey Sn.", "Our list of phases has no other structure of this formula, so none was compared.", "r²SCAN puts grey tin, the reference for Sn, about 0.1 eV per atom too far below white tin, the metal (against the real difference in Mehl et al., arXiv:2010.07168). So a metal's formation energy can be about 0.1 eV too high for each Sn atom, as our fit to measured intermetallics also finds, with a wide scatter. That changes its energy above the hull only where elemental Sn is a competing phase."], "structure": {"cell": {"a": 10.981, "b": 4.397, "c": 7.445, "beta": 115.55}, "sites": [["Ca", "4i", 0.3518, 0, 0.2106], ["Pd", "4i", 0.3678, 0, 0.7791], ["Sn", "2a", 0, 0, 0], ["Sn", "4i", 0.1249, 0, 0.4541]], "relaxed_in": "r²SCAN", "before_relaxation": {"source": "a calculated one from the Alexandria database", "space_group": "C2/m", "cell": {"a": 10.923, "b": 4.453, "c": 7.488, "beta": 114.71}, "sites": [["Ca", "4i", 0.351, 0, 0.2093], ["Pd", "4i", 0.3671, 0, 0.7809], ["Sn", "2a", 0, 0, 0], ["Sn", "4i", 0.1252, 0, 0.4535]]}}, "values": {"formation_energy_eV_per_atom": -0.682, "energy_above_hull_meV_per_atom": 71, "cohesive_energy_eV_per_atom": 3.85, "band_gap_eV": 0.0, "states_at_fermi_level_per_eV_per_atom": 0.41, "unenhanced_sommerfeld_coefficient_mJ_per_K2_per_mol_of_atoms": 0.98, "density_g_per_cm3": 6.65, "volume_Å3_per_atom": 23.17, "magnetic_order": "none", "formation_energy_with_spin_orbit_eV_per_atom": -0.679, "band_gap_with_spin_orbit_eV": 0.0, "states_at_fermi_level_with_spin_orbit_per_eV_per_atom": 0.42, "dimensions_of_bonding": 3, "is_polar": false, "nearest_neighbours_Å": {"Pd–Sn": 2.72, "Ca–Pd": 3.05}, "neighbours": {"Ca": "4 Pd (1 at 3.05 and 3 at 3.29 Å), 8 Sn at 3.25 to 3.66 Å and 2 Ca at 3.69 Å", "Pd": "5 Sn (1 at 2.72, 2 at 2.75 and 2 at 2.82 Å) and 4 Ca (1 at 3.05 and 3 at 3.29 Å)", "Sn1": "4 Pd at 2.75 Å, 2 Sn at 3.05 Å and 6 Ca (4 at 3.48 and 2 at 3.49 Å)", "Sn2": "3 Pd (1 at 2.72 and 2 at 2.82 Å), 4 Sn (1 at 3.05, 1 at 3.10 and 2 at 3.35 Å) and 5 Ca (2 at 3.25, 2 at 3.52 and 1 at 3.66 Å)"}, "shortest_distances_of_other_pairs_Å": {"Pd–Pd": 3.32}, "lowest_mixture_of_other_formulas": [{"formula": "CaPdSn2", "space_group": "Cmcm", "share_of_atoms": 0.571, "formation_energy_eV_per_atom": -0.685, "structure_is_from": "the Materials Project"}, {"formula": "CaPdSn", "space_group": "Pnma", "share_of_atoms": 0.429, "formation_energy_eV_per_atom": -0.843, "structure_is_from": "the Materials Project"}], "energy_above_that_mixture_meV_per_atom": 71}, "notes_on_the_results": {"notes": ["No lower state came from starting with parallel or opposed spins."]}, "run_times": {"relaxation_and_ground_state": ["The learned potential PET-MAD, first guess at the structure, which DFT may not use (7 atoms): 12 s on 4 vCPUs (AMD EPYC).", "r²SCAN single point, 9 runs (7 atoms): from 11 s (192 k-points, light settings) to 26 s (525 k-points) on 4 vCPUs (AMD EPYC), summing to 2.4 min.", "r²SCAN single point, 4 runs (14 atoms, spin-polarised, light settings): from 10 s to 16 s (both of those: 120 k-points) on 16 vCPUs (AMD EPYC), summing to 47 s.", "r²SCAN relaxation, 2 runs (7 atoms): 16 s (240 k-points, 6 steps) and 16 s (525 k-points, 5 steps) on 16 vCPUs (AMD EPYC).", "r²SCAN single point with band energies (7 atoms, 288 k-points, bands at 386 k-points): 9 s on 16 vCPUs (AMD EPYC).", "r²SCAN single point with density of states (7 atoms, 108 k-points, 864-point k-mesh for the density of states): 12 s on 16 vCPUs (AMD EPYC).", "r²SCAN+SOC single point with density of states (7 atoms, 108 k-points, 864-point k-mesh for the density of states): 22 s on 16 vCPUs (AMD EPYC).", "Together these used 43 vCPU-minutes."]}}